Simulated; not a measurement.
{"formula": "KAg2RhCl6", "space_group": "R-3", "property": "orbital make-up of the electronic states", "method": {"name": "r²SCAN+rVV10, with Löwdin's projections of the states", "program": "our DFT code", "known_error": "In our tests on 61 crystals, our DFT code and VASP agreed within 0.05 eV on a centre and 1 point on a share nine times in ten, but another choice of orbitals often changes a share by 10 to 60% of itself, and typically moves a centre by 0.1 eV, or by 0.3 for an early metal's d and 0.7 for a metal's p."}, "notes": ["Our DFT code projects the states on free atoms' orbitals, made orthogonal by Löwdin's method, and our own script averages over energy, so counts and shares are approximate.", "A shell's centre is the mean energy of the middle 80% of its filled states, over all its element's atoms, and its marks are the means around their 10% and 90% points. Its count includes its share of the bonds, so a formally empty shell has one too.", "Energies are from the valence-band top, and states are counted down to −12 eV, or −17 for K 3p and Cl 3p. A shell may have gaps between its marks, so its centre is a mean and needn't be a level. Weight in a distant band can pull a mark far out, and the centre too.", "The shares of the highest filled and the lowest empty state are means over any states that are degenerate with them. Those within 0.3 eV can differ, since a flatter band nearby can outweigh that state.", "The rest of the states lies in shells that aren't named, such as most elements' outer s, or in no orbital, as between the atoms. Most metals' empty p shells aren't projected on, so their neighbours' counts and shares take in part of that weight.", "The remaining notes are on the crystal's structure and ground state.", "r²SCAN+rVV10 puts Cu's and Ag's filled d levels too high, so such a compound's gap is typically 1 to 2 eV too narrow, and can close."], "structure": {"cell": {"a": 6.643, "c": 20.334}, "sites": [["K", "3a", 0, 0, 0], ["Ag", "6c", 0, 0, 0.1822], ["Rh", "3b", 0, 0, 0.5], ["Cl", "18f", 0.0105, 0.293, 0.567]], "relaxed_in": "r²SCAN+rVV10", "starting_structure": "a calculated one from the Alexandria database"}, "values": {"filled_shells": {"K 3p": {"electrons_per_atom": 6.0, "centre_eV": -12.65, "lower_mark_eV": -12.7, "upper_mark_eV": -12.6}, "Ag 4d": {"electrons_per_atom": 9.9, "centre_eV": -1.63, "lower_mark_eV": -3.3, "upper_mark_eV": -0.3}, "Rh 4d": {"electrons_per_atom": 7.6, "centre_eV": -2.37, "lower_mark_eV": -4.7, "upper_mark_eV": -0.3}, "Cl 3p": {"electrons_per_atom": 5.5, "centre_eV": -2.97, "lower_mark_eV": -4.7, "upper_mark_eV": -0.5}}, "shares_within_0.3_eV_of_the_valence_band_top_percent": {"Cl 3p": 44, "Ag 4d": 41, "Rh 4d": 14, "the rest": 1}, "shares_within_0.3_eV_of_the_conduction_band_bottom_percent": {"Rh 4d": 51, "Cl 3p": 41, "Ag 4d": 1, "the rest": 7}, "shares_of_the_highest_filled_state_percent": {"Cl 3p": 46, "Ag 4d": 40, "Rh 4d": 13, "the rest": 1}, "shares_of_the_lowest_empty_state_percent": {"Rh 4d": 51, "Cl 3p": 38, "the rest": 10}}, "ground_state": {"method": "r²SCAN+rVV10", "program": "our DFT code", "energy_above_hull_meV_per_atom": 39, "magnetic_order": "none"}, "notes_on_the_results": {"notes": ["The highest energy at which K 3p holds most of the states is −12.63 eV, and the next band begins 7.60 eV above that."]}, "run_times": {"this_property": ["Our DFT code, r²SCAN+rVV10 single point with density of states (10 atoms, 5×5×5 k-mesh, 10×10×10 k-mesh for the density of states): 33 s on 16 vCPUs (Intel Xeon)."]}}